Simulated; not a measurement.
{"formula": "Sr2PdAgP2", "space_group": "P-6m2", "property": "plasma frequency and Fermi velocity", "method": {"name": "r²SCAN", "program": "The DFT code and BoltzTraP2 26.3.1", "known_error": "In our tests on 28 metals, its plasma frequencies missed the measured ones by 13% in the median and were mostly too high, most of all in the magnets Fe and FeSn, at 1.7 and 2.6 times the measured."}, "notes": ["BoltzTraP2 interpolated the bands from 768 irreducible k-points. The sums over the Fermi surface are at 300 K, without spin–orbit coupling. The plasma frequency is Drude's, unscreened. All electrons are taken to have one mean free path λ, which isn't calculated. Correlations that make electrons heavier are left out."], "caution": "Some of these results are doubtful; see the notes after them.", "structure": {"cell": {"a": 4.255, "c": 8.682}, "sites": [["Sr", "2g", 0, 0, 0.2427], ["Pd", "1c", "1/3", "2/3", 0], ["Ag", "1f", "2/3", "1/3", 0.5], ["P", "1d", "1/3", "2/3", 0.5], ["P", "1e", "2/3", "1/3", 0]], "relaxed_in": "r²SCAN", "starting_structure": "a calculated one from the Open Quantum Materials Database"}, "values": {"plasma_frequency_eV": 3.69, "rms_fermi_velocity_1e5_m_per_s": 7.73, "resistivity_times_mean_free_path_1e-16_ohm_m2": 28.3, "lowest_plasma_frequency_eV": 0.14, "highest_plasma_frequency_eV": 4.52, "resistivity_times_mean_free_path_along_best_axis_1e-16_ohm_m2": 18.9, "resistivity_times_mean_free_path_along_worst_axis_1e-16_ohm_m2": null}, "ground_state": {"method": "r²SCAN", "program": "dft", "energy_above_hull_meV_per_atom": 8, "magnetic_order": "none"}, "notes_on_the_results": {"notes": ["The plasma frequency is 4.52 eV in the ab plane and 0.14 along c, with a root mean square of 3.69. On their own k-mesh, these sums have 0.20 states per eV and atom at the Fermi level.", "The resistivity times λ is 18.9 × 10⁻¹⁶ Ω m² in the ab plane and 19000 along c, with a harmonic mean of 28.3. A product of over 999 isn't given as a value, since it is only rough, and the k-mesh's noise can make it far too low.", "A plasma frequency under 0.2 eV may be mostly the k-mesh's noise."]}, "run_times": {"this_property": ["r²SCAN single point with band energies, 2 runs (6 atoms, 405 k-points): 17 s (bands at 64 k-points) and 23 s (bands at 150 k-points) on 4 vCPUs (AMD EPYC).", "r²SCAN single point with band energies, 5 runs (6 atoms, 405 k-points): from 10 s (bands at 312 k-points) to 18 s (bands at 768 k-points) on 16 vCPUs (AMD EPYC), summing to 69 s.", "BoltzTraP2, band interpolation and Boltzmann transport, 4 runs (6 atoms, 4 bands): from 9 s (150 irreducible k-points) to 14 s (312 irreducible k-points) on 4 vCPUs (AMD EPYC), summing to 44 s.", "Together these used 24 vCPU-minutes."]}}